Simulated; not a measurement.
{"formula": "Ac2MnNpO8", "space_group": "P-1", "property": "effective masses", "method": {"name": "r²SCAN without spin–orbit coupling or phonons, as the bare bands' conductivity masses, averaged over each edge's carriers at 300 K", "program": "The DFT code and BoltzTraP2 26.3.1"}, "notes": ["A carrier's mass is the harmonic mean over directions.", "The distance to the next band is the least at one k-point, among the states within 0.1 eV of the edge.", "The moments are held in their order, which a real crystal may have lost at 300 K. Another order, even of nearly the same energy, can halve or double a heavy mass.", "Values are capped at 50 mₑ. A heavier mass is only rough, and the interpolation's noise can make it far too light.", "In reality an actinide's 5f bands are much changed by spin–orbit coupling and by correlation, which are left out, so the figures for any edge that is made of them are only a rough guide.", "The remaining notes are on the crystal's structure and ground state.", "r²SCAN can choose the wrong magnetic order, or give one to a crystal that really has none."], "caution": "Some of these results are doubtful; see the notes after them.", "values": {"electron_mass_mₑ": 28, "electron_masses_by_direction_mₑ": {"along a": 9.5, "normal to the ab plane": "over 50", "at 8° from the normal to the ac plane": "over 50"}, "electron_density_of_states_mass_mₑ": 21, "effective_density_of_conduction_states_at_300_K_per_cm3": 2.4e+21, "distance_to_the_next_conduction_band_of_its_spin_eV": 0.02, "hole_mass_mₑ": 8.4, "hole_masses_by_direction_mₑ": {"at 3° from [1−10]": 3.9, "at 2° from c": 10, "at 14° from [110]": "over 50"}, "hole_density_of_states_mass_mₑ": 8.7, "effective_density_of_valence_states_at_300_K_per_cm3": 6.5e+20, "distance_to_the_next_valence_band_of_its_spin_eV": 0.06}, "structure": {"cell": {"a": 4.46, "b": 5.452, "c": 7.774, "alpha": 80.67, "beta": 85.86, "gamma": 81.06}, "sites": [["Mn", "1a", 0, 0, 0], ["Ac", "2i", 0.4568, 0.4403, 0.7658], ["Np", "1b", 0, 0, 0.5], ["O", "2i", 0.0261, 0.1608, 0.7585], ["O", "2i", 0.095, 0.2807, 0.3385], ["O", "2i", 0.3227, 0.7531, 0.9607], ["O", "2i", 0.3941, 0.7909, 0.4918]], "relaxed_in": "r²SCAN", "starting_structure": "a calculated one from the Alexandria database"}, "ground_state": {"method": "r²SCAN", "program": "dft", "energy_above_hull_meV_per_atom": 150, "magnetic_order": "antiferromagnetic"}, "notes_on_the_results": {"notes": ["Electrons: 9.52 mₑ along a, 360 normal to the ab plane and 1900 at 8° from the normal to the ac plane, with a harmonic mean of 27.7. Their density-of-states mass, with all bands and valleys, is 20.7 mₑ. At the edge's own wavevector, the next band of its spin lies 0.08 eV higher. Among the states within 0.1 eV of the edge, that vertical distance falls to about 0.02 eV.", "Holes: 3.94 mₑ at 3° from [1−10], 10.1 at 2° from c and 380 at 14° from [110], with a harmonic mean of 8.44. Their density-of-states mass, with all bands and valleys, is 8.73 mₑ. At the edge's own wavevector, the next band of its spin lies 0.19 eV lower. Among the states within 0.1 eV of the edge, that vertical distance falls to about 0.06 eV.", "The gap of these bands, 0.62 eV, is well under HSE06's, 2.41, but HSE06 can overstate the gaps of such compounds, so either may be the nearer.", "The magnetic cell is twice as large as the crystal's primitive cell. That folds the bands, so the next band can be the same one, brought from another wavevector.", "The remaining notes are on the crystal's structure and ground state.", "Without a U, the gap in r²SCAN of a compound with moments on an open d shell can be several times too narrow."], "on_the_method": {"known_error": "We have no test on magnets or on bands as narrow as its electrons' and holes', whose masses depend strongly on the functional, and whose real carriers often hop as small polarons."}}, "run_times": {"this_property": ["r²SCAN single point with band energies, 4 runs (24 atoms, 128 k-points, spin-polarised): from 70 s (bands at 85 k-points) to 4.7 min (bands at 320 k-points) on 16 vCPUs (Intel Xeon), summing to 11 min.", "BoltzTraP2, band interpolation and Boltzmann transport (24 atoms, 12 bands, 344 irreducible k-points): 5 s on 4 vCPUs (Intel Xeon).", "Together these used 3.0 vCPU-hours."]}}